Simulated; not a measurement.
{"formula": "Zr2MnRu", "space_group": "P4/mmm", "property": "orbital make-up of the electronic states", "method": {"name": "r²SCAN, with Löwdin's projections of the states", "program": "our DFT code", "known_error": "In our tests on 61 crystals, our DFT code and VASP agreed within 0.05 eV on a centre and 1 point on a share nine times in ten, but another choice of orbitals often changes a share by 10 to 60% of itself, and typically moves a centre by 0.1 eV, or by 0.3 for an early metal's d and 0.7 for a metal's p."}, "notes": ["Our DFT code projects the states on free atoms' orbitals, made orthogonal by Löwdin's method, and our own script averages over energy, so counts and shares are approximate.", "A shell's centre is the mean energy of the middle 80% of its filled states, over all its element's atoms, and its marks are the means around their 10% and 90% points. Its count includes its share of the bonds, so a formally empty shell has one too.", "Energies are from the Fermi level, and states are counted down to −12 eV, or −17 for Zr 4d. A shell may have gaps between its marks, so its centre is a mean and needn't be a level. Weight in a distant band can pull a mark far out, and the centre too.", "Densities of states are of both spins, and are converged to about 5%, except beside narrow peaks and in dips. Those at the Fermi level are averaged over about 0.1 eV, so beside a steep edge they take in its tail.", "The rest of the states lies in shells that aren't named, such as most elements' outer s, or in no orbital, as between the atoms. Most metals' empty p shells aren't projected on, so their neighbours' counts and shares take in part of that weight.", "The remaining notes are on the crystal's structure and ground state.", "r²SCAN can give a metal moments that are too large, or that the real one lacks, and can choose the wrong order."], "values": {"filled_shells": {"Zr 4d": {"electrons_per_atom": 3.1, "centre_eV": -2.4, "lower_mark_eV": -4.1, "upper_mark_eV": -0.6}, "Mn 3d": {"electrons_per_atom": 5.7, "centre_eV": -2.52, "lower_mark_eV": -3.7, "upper_mark_eV": -0.6}, "Ru 4d": {"electrons_per_atom": 7.4, "centre_eV": -2.68, "lower_mark_eV": -3.9, "upper_mark_eV": -1.5}}, "states_at_the_fermi_level_per_eV_per_atom": 0.76, "mean_states_per_eV_per_atom_in_ranges_from_the_fermi_level": {"−1.5 to 0 eV": 0.77, "−0.3 to 0 eV": 0.61, "0 to 0.3 eV": 0.83, "0 to 1.5 eV": 1.0}, "shares_at_the_fermi_level_percent": {"Zr 4d": 40, "Mn 3d": 33, "Ru 4d": 12, "the rest": 14}, "states_at_the_fermi_level_per_eV_per_atom_of_its_element": {"Zr 4d": 0.61, "Mn 3d": 1.02, "Ru 4d": 0.38}}, "structure": {"cell": {"a": 4.652, "c": 3.253}, "sites": [["Zr", "2e", 0, 0.5, 0.5], ["Mn", "1a", 0, 0, 0], ["Ru", "1c", 0.5, 0.5, 0]], "relaxed_in": "r²SCAN", "starting_structure": "a calculated one from the Alexandria database"}, "ground_state": {"method": "r²SCAN", "program": "our DFT code", "energy_above_hull_meV_per_atom": 90, "magnetic_order": "antiferromagnetic"}, "notes_on_the_results": {"notes": ["Within 1.5 eV of the Fermi level the density of states, per eV and atom and averaged over about 0.1 eV, is highest (1.21) at −1.40 eV. Within 1.5 eV of the Fermi level it is lowest (0.50) at −0.25 eV."]}, "run_times": {"this_property": ["Our DFT code, r²SCAN single point with density of states (8 atoms, 396 k-points, 2,000-point k-mesh for the density of states, spin-polarised): 27 s on 16 vCPUs (Intel Xeon)."]}}